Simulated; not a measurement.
{"formula": "TaNb2Si6", "space_group": "C222", "property": "plasma frequency and Fermi velocity", "method": {"name": "r²SCAN", "program": "The DFT code and BoltzTraP2 26.3.1", "known_error": "In our tests on 28 metals, its plasma frequencies missed the measured ones by 13% in the median and were mostly too high, most of all in the magnets Fe and FeSn, at 1.7 and 2.6 times the measured."}, "notes": ["BoltzTraP2 interpolated the bands from 270 irreducible k-points. The sums over the Fermi surface are at 300 K, without spin–orbit coupling. The plasma frequency is Drude's, unscreened. All electrons are taken to have one mean free path λ, which isn't calculated. Correlations that make electrons heavier are left out."], "structure": {"cell": {"a": 4.791, "b": 8.294, "c": 6.572}, "sites": [["Ta", "2a", 0, 0, 0], ["Nb", "4k", 0.25, 0.25, 0.6676], ["Si", "4g", 0, 0.3417, 0], ["Si", "8l", 0.2373, 0.4205, 0.3334]], "relaxed_in": "r²SCAN", "starting_structure": "a calculated one from the Alexandria database"}, "values": {"plasma_frequency_eV": 3.52, "rms_fermi_velocity_1e5_m_per_s": 4.65, "resistivity_times_mean_free_path_1e-16_ohm_m2": 20.0, "lowest_plasma_frequency_eV": 3.12, "highest_plasma_frequency_eV": 4.08, "resistivity_times_mean_free_path_along_best_axis_1e-16_ohm_m2": 19.3, "resistivity_times_mean_free_path_along_worst_axis_1e-16_ohm_m2": 21.0}, "ground_state": {"method": "r²SCAN", "program": "dft", "energy_above_hull_meV_per_atom": 0, "magnetic_order": "none"}, "notes_on_the_results": {"notes": ["The plasma frequency is 4.08 eV along c, 3.29 along b and 3.12 along a, with a root mean square of 3.52. On their own k-mesh, these sums have 0.32 states per eV and atom at the Fermi level.", "The resistivity times λ is 19.3 × 10⁻¹⁶ Ω m² along b, 19.8 along c and 21.0 along a, with a harmonic mean of 20.0."]}, "run_times": {"this_property": ["r²SCAN single point with band energies (9 atoms, 320 k-points, bands at 111 k-points): 32 s on 4 vCPUs (AMD EPYC).", "r²SCAN single point with band energies, 2 runs (9 atoms, 320 k-points): 12 s (bands at 270 k-points) and 19 s (bands at 320 k-points) on 16 vCPUs (AMD EPYC).", "BoltzTraP2, band interpolation and Boltzmann transport, 2 runs (9 atoms, 3 bands): 7 s (111 irreducible k-points) and 7 s (270 irreducible k-points) on 4 vCPUs (AMD EPYC).", "Together these used 11 vCPU-minutes."]}}